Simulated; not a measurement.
{"formula": "HfS3", "space_group": "P2_1/m", "property": "point defect", "of": {"defect": "Se on S's site", "site": ["S", "2e", 0.6233, 0.25, 0.8301]}, "method": {"name": "HSE06 supercell at one k-point, with the atoms held where r²SCAN+rVV10 left them after a search in PBEsol, and corrected for its size", "program": "VASP 6.6.1, with our DFT code for the band gap and the permittivities, and pydefect 0.10.1 for the correction", "known_error": "This sort of defect wasn't checked systematically, but donors' levels deeper than 0.1 eV were 0.3 eV from measured ones on average, and anion vacancies' 0.5 eV."}, "notes": ["VASP then ran HSE06 on four of the defect's structures and on the perfect cell, with the atoms held. Those are the states that were stable in r²SCAN or might become so, and the hybrid hasn't tested any other charge. The valence-band top is the perfect cell's highest level, moved by r²SCAN's step from its k-point to the true top, and the gap of 2.0 eV is HSE06's by our DFT code. These values leave out spin–orbit coupling, which hardly changes the ground state's gap.", "An electron that might trap itself beside it wasn't sought. Only the nearest neighbours are listed, so longer bonds may be left out.", "The remaining notes are on the crystal's structure and ground state.", "The gap in r²SCAN+rVV10 is typically 20 to 30% too narrow, by our tests."], "structure": {"cell": {"a": 5.104, "b": 3.596, "c": 8.987, "beta": 97.43}, "sites": [["Hf", "2e", 0.2149, 0.25, 0.3453], ["S", "2e", 0.0302, 0.25, 0.8277], ["S", "2e", 0.6233, 0.25, 0.8301], ["S", "2e", 0.7377, 0.25, 0.4466]], "relaxed_in": "r²SCAN+rVV10", "starting_structure": "a calculated one from the Materials Project"}, "values": {"host_band_gap_eV": 1.97, "stable_charges": [0], "transition_levels": []}, "ground_state": {"method": "r²SCAN+rVV10", "program": "our DFT code", "energy_above_hull_meV_per_atom": 0, "magnetic_order": "none"}, "notes_on_the_results": {"notes": ["Charges from +2 to −2 were calculated, in a supercell of 48 atoms whose images lie 9.7 Å apart. There, at one k-point, VASP relaxed 15 defect structures with PBEsol, and then, with r²SCAN+rVV10, the best at each charge that the defect held. A relaxation stops, often at its first step in the second functional, once it is predicted to gain under 4 meV more in the first or 8 meV in the second, and that gain is counted. One that runs out of steps may have up to 50 meV left. The size correction (after Kumagai and Oba) uses a static permittivity of 5.8 to 14.6 by axis. Of three sites it is on the one that is lowest at a charge of 0, by 0.01 and 0.21 eV in PBEsol. Its other charges were started only there, and on another site its levels may differ.", "The defect is neutral at every Fermi level, with no level found in the gap. No positive state was found to be stable in the gap (though the crossing (+1/0) lies only 0.14 eV inside the valence band). No negative state was found to be stable in the gap (though the crossing (0/−1) lies only 0.24 eV inside the conduction band).", "Counting from the valence-band top, the study from r²SCAN+rVV10's energies, in the same gap, has no level in the gap.", "At a charge of 0, it has 1 S at 2.21 Å, where S had 1 S at 2.08 Å."]}, "run_times": {"this_property": ["Our DFT code, r²SCAN single point, 2 runs (8 atoms): 3 s (60 k-points) and 7 s (252 k-points) on 4 vCPUs (AMD EPYC).", "Our DFT code, r²SCAN single point with band energies, 4 runs (8 atoms): from 4 s (60 k-points, bands at 11 k-points) to 10 s (120 k-points, bands at 4 k-points) on 4 vCPUs, summing to 27 s.", "Our DFT code, HSE06 single point with band energies (8 atoms, 96 k-points, bands at 4 k-points): 96 s on 16 vCPUs (Intel Xeon).", "Our DFT code, r²SCAN DFPT Γ-point phonons, permittivity and Born charges with their ground state (8 atoms, 96 k-points, 640-point k-mesh for the field's response in a reduced basis): 3.9 min on 16 vCPUs (AMD EPYC).", "pydefect, finite-size charge corrections, 18 runs: 2 s each on 4 vCPUs (Intel Xeon), summing to 36 s.", "Its runs, timed or not, include those on the perfect crystal, and the semilocal search for the defect's structures."]}}